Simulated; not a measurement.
{"formula": "HfFeP", "space_group": "Pnma", "property": "magnetic ordering temperature, exchange couplings and magnons", "method": {"name": "r²SCAN linear response, with a classical Monte Carlo", "program": "The DFT code and UppASD 6.0.2"}, "notes": ["The spins are turned slightly, with all the electrons free to relax, and the energy is mapped on E = −Σ J e·e over pairs of unit vectors, so a positive J favours parallel spins.", "The Curie–Weiss temperature is much rougher than an ordering temperature, and can have the wrong sign where couplings compete.", "A coupling's neighbours are the number of such pairs that an atom of its first site has, on average.", "The values leave out spin–orbit coupling.", "The remaining notes are on the crystal's structure and ground state.", "r²SCAN puts the magnetic metals Cr, Fe and Co too low in energy beside many of their compounds, so one that has been made can seem unstable, most of all where that element is among its competing phases.", "r²SCAN can give a metal moments that are too large, or that the real one lacks, and can choose the wrong order."], "caution": "Some of these results are doubtful; see the notes after them.", "values": {"neel_temperature_K": 518, "mean_field_temperature_K": 800, "curie_weiss_temperature_K": 211, "model_keeps_the_order": true, "magnon_bandwidth_meV": 340, "fastest_magnon_speed_km_per_s": 55, "slowest_magnon_speed_km_per_s": 27, "mean_spins_with_what_they_induce_μB": {"Fe": 1.89}, "chief_couplings": [{"pair": "Fe–Fe", "distance_Å": 2.63, "neighbours": 2, "spins": "parallel", "J_meV": 58.5}, {"pair": "Fe–Fe", "distance_Å": 3.55, "neighbours": 2, "spins": "parallel", "J_meV": 12.1}, {"pair": "Fe–Fe", "distance_Å": 4.22, "neighbours": 2, "spins": "opposed", "J_meV": -15.4}, {"pair": "Fe–Fe", "distance_Å": 4.4, "neighbours": 4, "spins": "opposed", "J_meV": 12.5}, {"pair": "Fe–Fe", "distance_Å": 5.51, "neighbours": 4, "spins": "opposed", "J_meV": -17.4}, {"pair": "Fe–Fe", "distance_Å": 5.67, "neighbours": 2, "spins": "opposed", "J_meV": -6.5}, {"pair": "Fe–Fe", "distance_Å": 5.67, "neighbours": 2, "spins": "parallel", "J_meV": -0.8}, {"pair": "Fe–Fe", "distance_Å": 6.68, "neighbours": 4, "spins": "opposed", "J_meV": -3.4}, {"pair": "Fe–Fe", "distance_Å": 6.68, "neighbours": 4, "spins": "opposed", "J_meV": 3.1}]}, "structure": {"cell": {"a": 6.339, "b": 3.553, "c": 7.484}, "sites": [["Hf", "4c", 0.032, 0.25, 0.1732], ["Fe", "4c", 0.1334, 0.25, 0.5642], ["P", "4c", 0.2677, 0.25, 0.8746]], "relaxed_in": "r²SCAN", "starting_structure": "a calculated one from the Materials Project"}, "ground_state": {"method": "r²SCAN", "program": "dft", "energy_above_hull_meV_per_atom": 19, "magnetic_order": "antiferromagnetic"}, "notes_on_the_results": {"notes": ["In this calculation it is a metal.", "All of one atom's couplings add up to: Fe +207 meV. In such a sum each counts as positive where it favours this order. The model fades them out between 12 and 24 Å, and each sum is of the faded ones, though the chief couplings are given whole. In the model, parallel spins lie 76 meV per spin above this order, with the structure held.", "In the model this order is stable against every small turn, so no spiral, canting or other order lies lower.", "Couplings that oppose this order cancel 40% of those that favour it. The Monte Carlo's figure is sensitive to errors in that share.", "The magnons are from linear spin-wave theory without anisotropy. The higher magnons would be broadened by the electrons' spin flips.", "The response is on a k-mesh of 512 points, with a smearing of 0.1 eV.", "A metal's distant couplings converge slowly. In our test on 142 metals of up to 16 atoms, by the force theorem, a k-mesh 1.5 times as fine, with the couplings faded out by 36 Å, changed the mean-field temperature by a median 1%. It changed those stiffnesses and magnon speeds that we would give as values by a median 3%, and one in ten by over 14%, and it reversed the order's stability against small turns in 9 of the metals.", "The remaining notes are on the crystal's structure and ground state.", "The crystal lies 19 meV per atom above another structure of this formula, one built by analogy with a form of HfRuP, in space group P-62m."]}, "run_times": {"this_property": ["r²SCAN single point (12 atoms, 90 k-points, spin-polarised, light settings): 14 s on 4 vCPUs (AMD EPYC).", "r²SCAN single point with exchange couplings (12 atoms, 512 k-points, spin-polarised): 6.4 min on 16 vCPUs (Intel Xeon).", "UppASD, classical Heisenberg Monte Carlo temperature scan with the model's ground state and spin waves (4 spins and 2,736 couplings per cell, supercells of some thousands of spins): 5.4 min on 4 vCPUs (AMD EPYC).", "Together these used 2.1 vCPU-hours."]}}